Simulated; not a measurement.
{"formula": "MnFe3Al4", "space_group": "P4/mmm", "property": "optical response and colour of a metal", "method": {"name": "r²SCAN", "program": "dft", "known_error": "In our tests on 21 metals, its reflectance near 633 nm missed the measured one by 4 percentage points in the median, but by 19 to 28 in copper, TiN and AuAl₂, and in an earlier test by 38 in VN."}, "notes": ["The spectrum is that of independent particles, without local fields or spin–orbit coupling. The free electrons' damping isn't calculated, but taken as 0.1 eV. The transitions between bands are smeared by 0.1 eV, and their lifetimes, which would smooth peaks and dips, are left out.", "A reflectance is a flat surface's at normal incidence, and the colour is that of its mirror reflection in daylight. They and ε are means over polarisations. The film is free-standing and has that mean ε, and the sunlight is AM1.5G. The sphere is far smaller than the wavelength, and a value for a range is a mean over photon energy.", "These are the figures of the magnetic order that is given, and can change much with that order. The plasma energy and colour can be far off if the moments are false.", "The lowest plasmon is taken as the first energy at which ε₁ rises through zero with an ε₂ under 2, or under 5 if that zero is sharp. The strongest peak of energy loss can lie far higher. Over 8 eV ε₁ often grazes zero, so the plasmon can be many eV wide, and another zero could have counted. Its energy hasn't been tested against measurement.", "The remaining notes are on the crystal's structure and ground state.", "r²SCAN puts the magnetic metals Cr, Fe and Co too low in energy beside many of their compounds, so one that has been made can seem unstable, most of all where that element is among its competing phases.", "r²SCAN can give a metal moments that are too large, or that the real one lacks, and can choose the wrong order."], "caution": "The crystal's structure or ground state is in some doubt; see the notes after the results.", "values": {"unscreened_plasma_energy_of_free_electrons_eV": 3.0, "least_unscreened_plasma_energy_over_polarisations_eV": 2.76, "polarisation_of_plasmon_and_onset": "across c", "lowest_plasmon_eV": 18.01, "interband_onset_eV": null, "reflectance_percent": {"450 nm": 49, "550 nm": 49, "633 nm": 53, "650 nm": 54}, "permittivity_at_633_nm": {"ε1": 0.01, "ε2": 19}, "interband_ε2": {"0.5 eV": 43, "0.75 eV": 52, "1 eV": 42, "1.25 eV": 32, "1.5 eV": 29, "2 eV": 19, "3 eV": 15, "5 eV": 12}, "colour_CIELAB": {"L*": 76, "a*": 2, "b*": 2, "C*": 2}, "sunlight_absorbed_by_an_opaque_piece_percent": 44, "daylight_through_a_10_nm_film_percent": 25, "width_of_hyperbolic_range_eV": 0.0, "absorption_of_a_small_sphere_in_water_um2_per_um3": {"400 to 700 nm": 14, "700 to 1350 nm": 4.7}, "mean_interband_ε2_from_800_to_2500_nm": 40}, "structure": {"cell": {"a": 2.65, "c": 14.861}, "sites": [["Mn", "1a", 0, 0, 0], ["Fe", "1b", 0, 0, 0.5], ["Fe", "2g", 0, 0, 0.2514], ["Al", "2h", 0.5, 0.5, 0.1265], ["Al", "2h", 0.5, 0.5, 0.3753]], "relaxed_in": "r²SCAN", "starting_structure": "a calculated one from the Alexandria database"}, "ground_state": {"method": "r²SCAN", "program": "dft", "energy_above_hull_meV_per_atom": 13, "magnetic_order": "ferrimagnetic"}, "notes_on_the_results": {"notes": ["The free electrons' plasma energy is 3.00 eV (3.1 across c and 2.8 along c). The plasmon is given for light polarised across c, where the crystal conducts best. That polarisation's ε₁ first rises through zero at 0.55 eV, but with an ε₂ of 43 that is too damped to count as a plasmon. The lowest zero that is sharp, or has little loss, is the plasmon at 18.01 eV.", "Up to 8 eV, the mean ε₂ of the transitions between bands has a local peak of 12 at 4.9 eV. For light polarised across c, the ε₂ of the transitions between bands is already over 1 at 0.3 eV, the lowest energy that is looked at, so no onset is given. A clear window, in which it stays under 1 just above the plasmon, is looked for only where the plasmon lies under 5 eV.", "At 633 nm, by axis, ε is 2.2 + 19i across c and −4.4 + 21i along c. Depending on the polarisation, it reflects 51% across c and 58% along c, a contrast of 8 points by the unrounded values.", "The absorption of a small sphere of it in water has no strong, clear peak between 0.5 and 5 eV, but rises to 41 μm² per μm³ by 5 eV. The sphere's plasmon needs ε₁ near −3.5 and a small ε₂.", "From 1.00 eV to 2.25 eV, ε₁ is negative for one polarisation and positive for another, and that is the widest of several such stretches. But to count as hyperbolic it has to be larger in size than ε₂ in both, and no such range is 0.05 eV wide. Within that stretch it comes nearest at 1.45 eV, where ε is 4.6 + 26i across c and −7.4 + 39i along c.", "The remaining notes are on the crystal's structure and ground state.", "The crystal's relaxation moved far from the starting structure."]}, "run_times": {"this_property": ["r²SCAN single point with independent-particle optics (8 atoms, 900 k-points, 54 empty bands, spin-polarised): 19 min on 4 vCPUs (AMD EPYC)."]}}